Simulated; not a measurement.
{"formula": "V3Se2S2", "space_group": "C2/m", "property": "orbital make-up of the electronic states", "method": {"name": "r²SCAN, with Löwdin's projections of the states", "program": "our DFT code", "known_error": "In our tests on 61 crystals, our DFT code and VASP agreed within 0.05 eV on a centre and 1 point on a share nine times in ten, but another choice of orbitals often changes a share by 10 to 60% of itself, and typically moves a centre by 0.1 eV, or by 0.3 for an early metal's d and 0.7 for a metal's p."}, "notes": ["Our DFT code projects the states on free atoms' orbitals, made orthogonal by Löwdin's method, and our own script averages over energy, so counts and shares are approximate.", "A shell's centre is the mean energy of the middle 80% of its filled states, over all its element's atoms, and its marks are the means around their 10% and 90% points. Its count includes its share of the bonds, so a formally empty shell has one too.", "Energies are from the Fermi level, and states are counted down to −17 eV. A shell may have gaps between its marks, so its centre is a mean and needn't be a level. Weight in a distant band can pull a mark far out, and the centre too.", "Densities of states are of both spins, and are converged to about 5%, except beside narrow peaks and in dips. Those at the Fermi level are averaged over about 0.1 eV, so beside a steep edge they take in its tail.", "The rest of the states lies in shells that aren't named, such as most elements' outer s, or in no orbital, as between the atoms. Most metals' empty p shells aren't projected on, so their neighbours' counts and shares take in part of that weight.", "These states are calculated without spin–orbit coupling, which would split Se 4p.", "The remaining notes are on the crystal's structure and ground state.", "r²SCAN can give a metal moments that are too large, or that the real one lacks, and can choose the wrong order.", "r²SCAN's large moments on V made several metals' volumes over 5% too large in our tests."], "caution": "The crystal's structure or ground state is in some doubt; see the notes after the results.", "structure": {"cell": {"a": 13.225, "b": 3.537, "c": 6.189, "beta": 118.33}, "sites": [["V", "2a", 0, 0, 0], ["V", "4i", 0.26, 0, 0.3044], ["Se", "4i", 0.3663, 0, 0.0339], ["S", "4i", 0.1204, 0, 0.4414]], "relaxed_in": "r²SCAN", "starting_structure": "a calculated one from the Alexandria database"}, "values": {"filled_shells": {"V 3d": {"electrons_per_atom": 3.8, "centre_eV": -2.22, "lower_mark_eV": -5.6, "upper_mark_eV": -0.7}, "Se 4p": {"electrons_per_atom": 4.7, "centre_eV": -3.82, "lower_mark_eV": -5.9, "upper_mark_eV": -1.9}, "S 3p": {"electrons_per_atom": 4.7, "centre_eV": -4.16, "lower_mark_eV": -5.8, "upper_mark_eV": -2.3}}, "states_at_the_fermi_level_per_eV_per_atom": 0.057, "mean_states_per_eV_per_atom_in_ranges_from_the_fermi_level": {"−1.5 to 0 eV": 0.67, "−0.3 to 0 eV": 0.078, "0 to 0.3 eV": 0.31, "0 to 1.5 eV": 0.52}, "shares_at_the_fermi_level_percent": {"V 3d": 78, "S 3p": 11, "Se 4p": 8, "the rest": 3}, "states_at_the_fermi_level_per_eV_per_atom_of_its_element": {"V 3d": 0.11, "Se 4p": 0.017, "S 3p": 0.021}}, "ground_state": {"method": "r²SCAN", "program": "our DFT code", "energy_above_hull_meV_per_atom": 0, "magnetic_order": "antiferromagnetic"}, "notes_on_the_results": {"notes": ["Within 1.5 eV of the Fermi level the density of states, per eV and atom and averaged over about 0.1 eV, is highest (1.32) at −1.00 eV. It stays above half of that from −1.38 to −0.63 eV. Within 1.5 eV of the Fermi level it is lowest (0.045) at −0.05 eV.", "The remaining notes are on the crystal's structure and ground state.", "In its magnetic order, a distortion strains the crystal by up to 0.9% and shifts atoms by up to 0.03 Å, which is averaged out in the structure that is given.", "The ground state's bands, in r²SCAN, touch or overlap only slightly, and that functional can close a real gap."]}, "run_times": {"this_property": ["Our DFT code, r²SCAN single point with density of states (14 atoms, 252 k-points, 1,320-point k-mesh for the density of states, spin-polarised): 5.0 min on 16 vCPUs (AMD EPYC)."]}}